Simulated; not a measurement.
{"formula": "ZrO2", "space_group": "Fm-3m", "property": "surface energy and band edges", "of": {"face": "(3 3 1)", "termination": "O, with Zr at 0.29 Å beneath it as cut"}, "method": {"name": "r²SCAN on a slab, with HSE06 for the band edges that are marked so", "program": "dft", "known_error": "In our tests on ten faces, ionisation energies were on average 0.4 eV off in HSE06 and 0.8 in r²SCAN, and up to 1.1 and 1.7 too low (MgO), and seven faces' affinities 0.3 and 0.4 eV off on average, and up to 0.9 and 1.2; the surface energy is untested."}, "notes": ["The cut breaks 21.3 Zr–O (2.20 Å) bonds per nm², for the two new faces together.", "The slab is bare and stoichiometric. A learned potential (PET-OMat) chose its cut and starting positions, from which r²SCAN relaxed it, with its middle held. A reconstruction may have been missed.", "The remaining notes are on the crystal's structure and ground state.", "A real form can lie above another if it is made at high pressure or temperature. DFT can also misrank two forms, as r²SCAN puts rutile above anatase, and hcp Co above bcc.", "The gap in r²SCAN is typically 20 to 30% too narrow, by our tests."], "structure": {"cell": {"a": 5.089}, "sites": [["Zr", "4a", 0, 0, 0], ["O", "8c", 0.25, 0.25, 0.25]], "relaxed_in": "r²SCAN", "starting_structure": "a measured one from the Crystallography Open Database", "slab": {"atoms": 45, "thickness_A": 17.5, "surface_cell": {"a": 3.6, "b": 8.05, "gamma": 77.1}}}, "values": {"surface_energy_J_per_m2": 1.23, "ionisation_energy_eV": 6.2, "electron_affinity_eV": 2.31, "ionisation_energy_hse06_eV": 6.85, "electron_affinity_hse06_eV": 1.87, "gap_at_face_eV": 3.89, "tensile_surface_stress_averaged_over_directions_N_per_m": 2.8, "outer_atoms_move_out_from_slab_middle_A": {"O": 0.01}}, "measured": ["Measured on ZrO2 (phase not stated): electron affinity 2.07 eV.", "Measured on ZrO2 (phase not stated): electron affinity 2.4 eV.", "Measured on ZrO2 (phase not stated): electron affinity 2.5 eV.", "Measured on ZrO2 (monoclinic, P21/c): mean surface energy 2.9 J/m² (surface enthalpy, hydrated surface, averaged over facets, calorimetry on nanoparticles).", "Measured on ZrO2 (monoclinic, P21/c): mean surface energy 1.9 J/m² (surface enthalpy, derived from calorimetric data).", "Measured on ZrO2 (amorphous): mean surface energy 0.5 J/m² (surface in air, drop solution calorimetry)."], "ground_state": {"method": "r²SCAN", "program": "dft", "energy_above_hull_meV_per_atom": 56, "magnetic_order": "none"}, "notes_on_the_results": {"notes": ["The remaining notes are on the crystal's structure and ground state.", "The crystal lies 56 meV per atom above another structure of this formula, a measured one (COD 2300296) in space group P2_1/c."]}, "run_times": {"this_property": ["The learned potential PET-OMat, first guess at the structure, which DFT may not use (3 atoms): 13 s on 4 vCPUs (AMD EPYC).", "The learned potential PET-OMat, screening and relaxations of candidate slabs, 3 runs (at most 128 atoms): from 43 s (1 face) to 1.7 min (7 faces) on 16 vCPUs, summing to 3.4 min.", "r²SCAN relaxation in a fixed cell, 2 runs (25 k-points, cell with vacuum): 7 s (15 atoms, 4 steps) and 9 s (21 atoms, 2 steps) on 4 vCPUs (AMD EPYC).", "r²SCAN relaxation in a fixed cell, 6 runs (cell with vacuum): from 9 s (30 atoms, 10 k-points, 6 steps) to 48 s (90 atoms, 6 k-points, 7 steps) on 16 vCPUs (AMD EPYC), summing to 2.1 min.", "r²SCAN single point, 12 runs: from 4 s (3 atoms, 324 k-points) to 33 s (60 atoms, 4 k-points, cell with vacuum) on 4 vCPUs, summing to 2.6 min.", "r²SCAN single point, 4 runs (cell with vacuum): from 11 s (60 atoms, 9 k-points) to 28 s (90 atoms, 9 k-points) on 16 vCPUs (AMD EPYC), summing to 65 s.", "r²SCAN single point with band energies, 2 runs: 3 s (3 atoms, 6×6×6 k-mesh, bands at 1 k-point) and 14 s (21 atoms, 36 k-points, bands at 19 k-points, cell with vacuum) on 4 vCPUs (AMD EPYC).", "r²SCAN single point with band energies, 3 runs (cell with vacuum): from 25 s (45 atoms, 18 k-points, bands at 31 k-points) to 60 s (90 atoms, 9 k-points, bands at 17 k-points) on 16 vCPUs (AMD EPYC), summing to 1.9 min.", "HSE06 single point with band energies (3 atoms, 6×6×6 k-mesh, bands at 2 k-points): 5 s on 16 vCPUs (AMD EPYC).", "HSE06 single point, 4 runs (cell with vacuum): from 19 s (15 atoms, 16 k-points) to 17 min (60 atoms, 4 k-points) on 16 vCPUs (AMD EPYC), summing to 25 min.", "Together these used 9.1 vCPU-hours.", "These runs were for 4 cuts of its faces together."]}}